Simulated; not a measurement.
{"formula": "ScFe6Sn6", "space_group": "P6/mmm", "property": "magnetic ground state among collinear orders", "method": {"name": "r²SCAN", "program": "dft", "known_error": "On metals of V to Ni other than oxides and halides in our tests, it told rightly whether a magnet has a net moment or is an antiferromagnet in 82 of 96, made strong magnets' net moments 14% too large on average, and gave moments to 13 of 22 that have no magnetic order."}, "notes": ["The moments are spins alone, and a site's is that within a sphere whose radius is about 0.4 of its atom's shortest bond.", "A label such as Sn3 counts that element's sites, in the structure's order.", "The values with spin–orbit coupling rest on a further run, with no atom moved and the spins started along c. All the others leave it out.", "r²SCAN puts the magnetic metals Cr, Fe and Co too low in energy beside many of their compounds, so one that has been made can seem unstable, most of all where that element is among its competing phases. r²SCAN puts grey tin, the reference for Sn, about 0.1 eV per atom too far below white tin, the metal (against the real difference in Mehl et al., arXiv:2010.07168). So a metal's formation energy can be about 0.1 eV too high for each Sn atom, as our fit to measured intermetallics also finds, with a wide scatter. That changes its energy above the hull only where elemental Sn is a competing phase.", "r²SCAN can give a metal moments that are too large, or that the real one lacks, and can choose the wrong order."], "caution": "Some of these results are doubtful; see the notes after them.", "values": {"magnetic_order": "antiferromagnetic", "kind_of_order_is_decided_in_this_method": true, "net_moment_μB_per_formula_unit": 0.0, "site_moments_μB": {"Fe": [2.7, -2.7], "Sn3": [0.03, -0.03]}, "with_spin_orbit": {"sizes_of_spin_moments_μB": {"Fe": 2.69}}, "without_it_on_the_same_k_points": {"sizes_of_spin_moments_μB": {"Fe": 2.69}}, "list_of_orders": [{"order": "the ground state's order (spins opposed in none of the Fe–Fe pairs at 2.68 Å, all at 4.41 Å and all at 4.53 Å)", "energy_meV_per_magnetic_atom": -9.4}, {"order": "spins opposed in none of the Fe–Fe pairs at 2.68 Å, none at 4.41 Å and all at 4.53 Å", "energy_meV_per_magnetic_atom": -3.0}, {"order": "parallel spins", "energy_meV_per_magnetic_atom": 0}, {"order": "spins opposed in none of the Fe–Fe pairs at 2.68 Å, all at 4.41 Å and none at 4.53 Å", "energy_meV_per_magnetic_atom": 2.2}]}, "structure": {"cell": {"a": 5.367, "c": 8.911}, "sites": [["Sc", "1a", 0, 0, 0], ["Fe", "6i", 0.5, 0, 0.2467], ["Sn", "2c", "1/3", "2/3", 0], ["Sn", "2d", "1/3", "2/3", 0.5], ["Sn", "2e", 0, 0, 0.331]], "relaxed_in": "r²SCAN", "starting_structure": "a calculated one from the Materials Project"}, "ground_state": {"method": "r²SCAN", "program": "dft", "energy_above_hull_meV_per_atom": 51}, "notes_on_the_results": {"notes": ["By their coarse meshes of k-points, the list's energies can be several meV off.", "Spins are parallel out to 2.68 Å, and opposed in all of the Fe–Fe pairs at 4.40 Å and in all at 4.51 Å. The spins form alternating (001) layers, 4.5 Å apart.", "This is the lowest state found from 14 collinear starts. The list's distances and energies, per Fe, are from rougher runs with fewer k-points, on the structure relaxed from parallel spins. With the two compared states relaxed and with the full k-points, this state lies 11.0 meV per Fe below parallel spins. The list leaves out further states, from +130 up."]}}